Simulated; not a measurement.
{"formula": "SrNiPdSi2", "space_group": "I-4m2", "property": "optical response and colour of a metal", "method": {"name": "r²SCAN", "program": "dft", "known_error": "In our tests on 21 metals, its reflectance near 633 nm missed the measured one by 4 percentage points in the median, but by 19 to 28 in copper, TiN and AuAl₂, and in an earlier test by 38 in VN."}, "notes": ["The spectrum is that of independent particles, without local fields or spin–orbit coupling. The free electrons' damping isn't calculated, but taken as 0.1 eV. The transitions between bands are smeared by 0.1 eV, and their lifetimes, which would smooth peaks and dips, are left out.", "A reflectance is a flat surface's at normal incidence, and the colour is that of its mirror reflection in daylight. They and ε are means over polarisations. The film is free-standing and has that mean ε, and the sunlight is AM1.5G. The sphere is far smaller than the wavelength, and a value for a range is a mean over photon energy. The dip is the lowest clear local minimum from 390 to 750 nm, and its place is only rough.", "The lowest plasmon is taken as the first energy at which ε₁ rises through zero with an ε₂ under 2, or under 5 if that zero is sharp. The strongest peak of energy loss can lie far higher. Over 8 eV ε₁ often grazes zero, so the plasmon can be many eV wide, and another zero could have counted. Its energy hasn't been tested against measurement."], "values": {"unscreened_plasma_energy_of_free_electrons_eV": 5.36, "least_unscreened_plasma_energy_over_polarisations_eV": 5.3, "polarisation_of_plasmon_and_onset": "none, as they are those of the mean ε", "lowest_plasmon_eV": 14.48, "interband_onset_eV": null, "reflectance_percent": {"450 nm": 39, "550 nm": 41, "633 nm": 47, "650 nm": 50}, "permittivity_at_633_nm": {"ε1": -2.6, "ε2": 7.8}, "dip_in_reflectance": {"wavelength_nm": 480, "reflectance_percent": 36}, "interband_ε2": {"0.5 eV": 61, "0.75 eV": 30, "1 eV": 17, "1.25 eV": 12, "1.5 eV": 10, "2 eV": 7.5, "3 eV": 9.9, "5 eV": 6.5}, "plasmonic_quality_−ε1/ε2_at_633_nm": 0.33, "colour_CIELAB": {"L*": 70, "a*": 5, "b*": 3, "C*": 6}, "sunlight_absorbed_by_an_opaque_piece_percent": 40, "daylight_through_a_10_nm_film_percent": 46, "width_of_hyperbolic_range_eV": 0.0, "absorption_of_a_small_sphere_in_water_um2_per_um3": {"400 to 700 nm": 26, "700 to 1350 nm": 7.9}, "mean_interband_ε2_from_800_to_2500_nm": 22}, "structure": {"cell": {"a": 4.195, "c": 9.989}, "sites": [["Sr", "2a", 0, 0, 0], ["Ni", "2c", 0, 0.5, 0.25], ["Pd", "2d", 0, 0.5, 0.75], ["Si", "4e", 0, 0, 0.3671]], "relaxed_in": "r²SCAN", "starting_structure": "a calculated one from the Alexandria database"}, "ground_state": {"method": "r²SCAN", "program": "dft", "energy_above_hull_meV_per_atom": 53, "magnetic_order": "none"}, "notes_on_the_results": {"notes": ["The free electrons' plasma energy is 5.36 eV (5.4 across c and 5.3 along c). The mean ε₁ first rises through zero at 2.41 eV, but with an ε₂ of 8.0 that is too damped to count as a plasmon. The lowest zero that is sharp, or has little loss, is the plasmon at 14.48 eV.", "Up to 8 eV, the mean ε₂ of the transitions between bands has local peaks of 10 at 2.9 eV and 6.6 at 4.9 eV. It is already over 1 at 0.3 eV, the lowest energy that is looked at, so no onset is given. A clear window, in which it stays under 1 just above the plasmon, is looked for only where the plasmon lies under 5 eV.", "At 633 nm, depending on the polarisation, it reflects 46% across c and 51% along c, a contrast of 5 points.", "Between 0.5 and 5 eV, a small sphere of it in water absorbs with its most prominent peak at 4.00 eV, where its cross-section for each volume is 66 μm² per μm³ and ε is −0.50 + 4.4i for the polarisation that absorbs most. The sphere's plasmon needs ε₁ near −3.5 and a small ε₂.", "From 5.44 eV to 6.57 eV, ε₁ is negative for one polarisation and positive for another, and that is the widest of several such stretches. But to count as hyperbolic it has to be larger in size than ε₂ in both, and no such range is 0.05 eV wide. Within that stretch it comes nearest at 6.28 eV, where ε is 0.92 + 5.6i across c and −0.85 + 5.2i along c."]}, "run_times": {"this_property": ["r²SCAN single point with independent-particle optics (5 atoms, 864 k-points, 71 bands, k·p interpolation between the k-points): 51 s on 4 vCPUs (AMD EPYC)."]}}